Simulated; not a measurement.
{"formula": "Ba2MnGe2O7", "space_group": "P-42_1m", "property": "electronic permittivity and Born charges", "method": {"name": "HSE06 perturbation theory, with the ions held, on the structure from r²SCAN+U (U = 1.7 eV on Mn), in its magnetic order", "program": "dft", "known_error": "In our tests of HSE06 on 15 magnetic insulators, beside four in which it gave no value or didn't finish, the electronic permittivity was typically 6% from the measured one, and no crystal's mean error was much over 10%, except in two compounds of Eu, whose values were 20 and 51% too high."}, "notes": ["The indices and the reflectance, at normal incidence, hold well below the gap and above the vibrations, and the polarisability is by Clausius and Mossotti's relation. A single permittivity is a mean over directions, and the single index and the reflectance follow from the mean electronic permittivity. The principal indices are listed lowest first, and the birefringence is their spread.", "Tensors have x along a and y in the plane of a and b, and a Born tensor is that of the atom at its site's listed position, with a row for each direction of the field. An element's sites are numbered in the structure's order.", "The structure's stability wasn't tested in HSE06.", "The remaining notes are on the crystal's structure and ground state.", "In our tests on oxides of divalent Mn or Ni, the gap in r²SCAN with a U was mostly too narrow, by up to 1.8 eV.", "r²SCAN+U can choose the wrong magnetic order, or give one to a crystal that really has none."], "values": {"electronic_permittivity": 3.0, "refractive_index": 1.73, "principal_refractive_indices": [1.73, 1.73, 1.731], "birefringence": 0.001, "reflectance_below_the_gap": 0.072, "electronic_polarisability_Å3_per_formula_unit": 19.2, "electronic_permittivity_tensor": [[2.99, 0, 0], [0, 2.99, 0], [0, 0, 3.0]], "born_charges_e": [{"site": "Ba", "mean": 2.64, "tensor": [[2.57, 0.35, -0.15], [0.35, 2.57, -0.15], [-0.04, -0.04, 2.8]]}, {"site": "Mn", "mean": 2.11, "tensor": [[2.45, -0.02, 0], [0.02, 2.45, 0], [0, 0, 1.44]]}, {"site": "Ge", "mean": 3.02, "tensor": [[3.02, 0.08, 0.04], [0.08, 3.02, 0.04], [-0.01, -0.01, 3.0]]}, {"site": "O1", "mean": -2.08, "tensor": [[-2.26, 0.83, 0], [0.83, -2.26, 0], [0, 0, -1.71]]}, {"site": "O2", "mean": -1.87, "tensor": [[-1.64, -0.13, -0.05], [-0.13, -1.64, -0.05], [-0.01, -0.01, -2.31]]}, {"site": "O3", "mean": -1.91, "tensor": [[-1.74, -0.24, 0.12], [-0.31, -2.31, -0.03], [0.1, 0.01, -1.68]]}]}, "structure": {"cell": {"a": 8.522, "c": 5.531}, "sites": [["Ba", "4e", 0.1656, 0.6656, 0.4922], ["Mn", "2a", 0, 0, 0], ["Ge", "4e", 0.361, 0.861, 0.0448], ["O", "2c", 0, 0.5, 0.8372], ["O", "4e", 0.3618, 0.8618, 0.7329], ["O", "8f", 0.0784, 0.1891, 0.8062]], "relaxed_in": "r²SCAN+U (U = 1.7 eV on Mn)", "starting_structure": "a calculated one from the Materials Project"}, "ground_state": {"method": "r²SCAN+U", "program": "dft", "energy_above_hull_meV_per_atom": 0, "magnetic_order": "antiferromagnetic"}, "run_times": {"this_property": ["HSE06 single point (24 atoms, 12 k-points, spin-polarised): 29 s on 16 vCPUs (AMD EPYC).", "HSE06 DFPT permittivity and Born charges with their ground state (24 atoms, 12 k-points, further k-points of its own for the field's response, spin-polarised): 6.7 min on 32 vCPUs (Intel Xeon).", "Together these used 3.7 vCPU-hours."]}}